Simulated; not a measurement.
{"fragment": "Si2H6", "formula": "Si2H6", "covered_by": "I*, 7 in the cell, or 6.3 a nm²", "face": "Mo(321)", "about": "Part of a network of reactions for the thermal atomic layer deposition of Mo on itself. The slab was cut from the crystal at rev-vdW-DF2's lattice (a = 3.149 Å), and is 8.2 Å thick, with its lowest 45% of atoms held. It has narrow (110) terraces, between close-packed steps. In rev-vdW-DF2's tests of this slab with Cl, CO and an adatom, a finer k-mesh than the energies' moved an energy of adsorption by up to 0.02 eV (0.9%), a wider cell (where the site was the same) by 0.010 eV (0.5%), and more held layers by 0.007 eV (0.4%), where the percentages are of those energies' mean size.", "method": "Plane-wave PAW DFT in our DFT code. rev-vdW-DF2 made the structures and vibrations, from starts that learned potentials proposed, and r²SCAN+rVV10, optB88-vdW and RPBE are single points on those structures. optB88-vdW is close kin to rev-vdW-DF2, so their agreement shows little. RPBE has no dispersion, so it binds large fragments too weakly, to the slab and to each other. A star marks what is adsorbed. Energies are electronic, with no zero-point energy unless they say so. PET-MAD ran with D3 dispersion. The slab is Mo66, with its lowest 30 atoms held, in a cell of 1.11 nm² by 27.5 Å, with a dipole correction. Its k-mesh is 2×2 shifted for structures and 3×3 for energies, which are extrapolated from a Gaussian smearing of 0.2 eV. Each energy had a search for lower electronic states. rev-vdW-DF2's also tested for a magnet, and the other methods have spin only where it found one. In a bond or a structure the slab's atoms are marked (s) and the layer's (l), and z is from the slab's highest atom under the layer alone. Atoms count as bonded within 1.22 times the sum of their covalent radii plus 0.1 Å, and hollows of different stacking aren't told apart. Wavenumbers are with the slab held still, so by the reduced mass the stretch of a bond to one of its atoms is too low, by up to about half where that atom is much the lighter. The layer is held still too, so the stretch of a heavy atom's bond to one of its light atoms can be several times too low. The layer's copies are spectators, and whatever the equation names is added to them. Every structure has that same count, which stay whole on the slab but are arranged anew, and its energy is taken against the layer alone, as its own search arranged it, which needn't be the lowest way. What is added can squeeze the spectators into the rest of a small cell, which can cost more than on a wide face at this coverage. Only a metal atom that is added, bare or in a complex, may bond to spectators, and not if one of its ligands is their like. Any other bond to one counts as another species, and so as another step. Whether such a layer would form, or last at a process's temperature, isn't tested here.", "the_layer_alone_in_rev-vdW-DF2": {"copies_by_their_bonds": {"I to 3 Mo": 3, "I to 2 Mo": 3, "I to 5 Mo": 1}}, "known_errors": ["Against 9 binding energies of H, O and small molecules on Ru, Rh and Ir, derived from measurements, the mean absolute error was 0.33 eV (29% of the mean size) in rev-vdW-DF2, 0.49 (43%) in r²SCAN+rVV10, 0.33 (29%) in optB88-vdW and 0.29 (25%) in RPBE. In rev-vdW-DF2, all of them were too strong. RPBE's error is mostly that of NH₃ and two alkanes, which it binds too weakly or not at all. In rev-vdW-DF2, 7 differences between them of over 0.2 eV (0.61 on average) were 25% off, and 100% had the right sign. So rev-vdW-DF2 missed our pass mark (0.2 eV and 25%, with differences under 50% off and 85% right in sign). Trends between faces are barely tested. No measured case had a halogen, a precursor or a large ligand, or was on Mo or a compound.", "That check is of clean faces. Among spectators only two values were checked, water's binding among O on Ru and CO's barrier to burning among O on Rh (with 0.44 of a layer, against the measured 0.5), and the mean absolute error was 0.18 eV (20% of the mean size) in rev-vdW-DF2, 0.33 (37%) in r²SCAN+rVV10, 0.18 (21%) in optB88-vdW and 0.27 (30%) in RPBE. These are too few for a pass.", "A lower arrangement may exist. A fragment that is no step's reactant has seldom had such a start.", "Of 161 random states and tops on covered faces, a search twice as long from another seed found one lower by over 0.1 eV for 29 (18%), by 1.12 eV at most, and only a higher one for 25. It found one for 1 of the 2 that had none.", "In 14 random cases with no spin in the narrower cells, VASP's r²SCAN+rVV10 gave the saddles' heights over their two ends within 0.008 eV of this program's on average (1.0% of their mean size), and 0.04 eV at worst."], "search": "The learned potential PET-MAD relaxed 56 starts, and then 72 changes to the lowest. The starts brought the free molecule down onto the layer or into a hole in it, so a lower form may lie behind a barrier. One more had DFT's state on the clean face, held while the spectators settled. Some were set aside, as it broke up (16 starts); it bonded to a spectator (1 start). Another learned potential relaxed the lowest again. DFT relaxed 7 of the proposed structures. The given state is from one that was taken from the path of a step.", "reaction": "Si2H6(g) → Si2H6*", "its_energy_eV": {"clean": {"rev-vdW-DF2": -2.76, "r²SCAN+rVV10": -3.17, "optB88-vdW": -2.53, "RPBE": -1.87}}, "entrance": "PET-MAD pressed the molecule through the layer onto the slab and lifted it off in several ways, and DFT relaxed only the highest point of the lowest one or two, with the height of its centre held and springs that keep its bonds from stretching far, which can raise it. A point whose layer then moved by over 0.8 Å is passed over, so the easiest way in may be lower. It lay 5.6 Å from the slab, and at -0.10 eV against the free molecule in rev-vdW-DF2. So no clear barrier over the gas was seen, but the potential may hide one further in. The layer moved by up to 0.7 Å in that relaxation, so a point further in may lie higher.", "in_rev-vdW-DF2": {"bonded": "Si to 5 Mo; H to 1 Mo (×2); H to 3 Mo; Si to 2 Mo", "bonded_on_the_clean_face": "Si to 3 Mo; H to 1 Mo (×2); Si to 1 Mo; H to 2 Mo", "bonds_to_the_slab_Å": {"Si1–Mo(s)": [2.43, 2.64, 2.65, 2.79, 3.16], "H2–Mo(s)": [1.8], "H3–Mo(s)": [1.9, 1.9, 1.94], "Si5–Mo(s)": [2.58, 2.6], "H8–Mo(s)": [1.89]}, "own_bonds_Å": {"Si1–H2": 1.73, "Si1–H3": 1.9, "Si1–H4": 1.5, "Si1–Si5": 2.88, "Si5–H6": 1.5, "Si5–H7": 1.5, "Si5–H8": 1.65}, "bader_charge_e": -0.88, "bader_charges_e": {"Si1": 0.92, "H2": -0.48, "H3": -0.44, "H4": -0.63, "Si5": 1.61, "H6": -0.65, "H7": -0.65, "H8": -0.57}, "work_function_eV": {"the_layer_alone": 4.52, "with_it": 4.5}, "wavenumbers_cm-1": "136 162 201 266 287 301 351 442 492 600 656 703 705 888 943 999 1056 1266 1299 1386 1595 2066 2085 2092", "to_the_nearest_spectators_Å": ["H7–I(l) 2.71", "H8–I(l) 3.18", "Si5–I(l) 3.26"]}, "doubts": ["Some of these results are doubtful; see the notes after them."], "notes_on_the_results": {"doubts": ["In rev-vdW-DF2 2 of 7 starts of Si2H6* didn't stay as they were. The lowest of those became SiH3SiH* + 2 H*, 0.78 eV above the given state, which may be short-lived.", "On PET-MAD 17 of 56 starts of Si2H6* broke up, so it may split where it reaches the slab, as most of those starts put it in a ready hole in the layer. Its state is only the lowest that stayed whole.", "In rev-vdW-DF2 2 of 3 starts of Si2H6* on the clean face didn't stay as they were. The lowest of those became 2 SiH* + 4 H*, 3.87 eV below the given state, which may be short-lived.", "On PET-MAD 40 of 40 starts of Si2H6* on the clean face broke up, so it may split as it lands. Its state is only the lowest that stayed whole."]}, "run_times": ["a search for a fragment's layers with the learned potential PET-MAD (78 atoms): 1,413 s on 16 vCPUs (AMD EPYC).", "anneals by molecular dynamics, and relaxations with a learned potential, and not DFT (73 atoms): 92 s on one shared H100.", "relaxations with a learned potential, and not DFT, 2 runs (73 to 81 atoms): 1 s each on one shared H100.", "rev-vdW-DF2 relaxation of a slab in our DFT code, 12 runs (73 to 81 atoms): 88 to 562 s each on 16 vCPUs (AMD EPYC, Intel Xeon).", "rev-vdW-DF2 single point on a slab in our DFT code, with a search for lower electronic states, 7 runs (73 to 81 atoms): 34 to 806 s each on 16 vCPUs (AMD EPYC, Intel Xeon).", "a search for a fragment's poses with the learned potential PET-MAD (74 atoms): 221 s on 16 vCPUs (AMD EPYC).", "a search for a fragment's poses among spectators with the learned potential PET-MAD (81 atoms): 477 s on 16 vCPUs (AMD EPYC).", "a search for spectators' places around a held fragment with the learned potential PET-MAD (81 atoms): 65 s on 16 vCPUs (AMD EPYC).", "r²SCAN+rVV10 single point on a slab in our DFT code, with a search for lower electronic states, 4 runs (73 to 81 atoms): 178 to 793 s each on 16 vCPUs (AMD EPYC, Intel Xeon).", "optB88-vdW single point on a slab in our DFT code, with a search for lower electronic states, 4 runs (73 to 81 atoms): 59 to 138 s each on 16 vCPUs (AMD EPYC, Intel Xeon).", "RPBE single point on a slab in our DFT code, with a search for lower electronic states, 4 runs (73 to 81 atoms): 40 to 161 s each on 16 vCPUs (AMD EPYC, Intel Xeon).", "rev-vdW-DF2 force constants of an adsorbate by finite differences in our DFT code, 2 runs (81 atoms): 414 to 779 s each on 16 vCPUs (AMD EPYC, Intel Xeon).", "rev-vdW-DF2 relaxation with a molecule's height held in our DFT code, with the learned potential PET-MAD choosing the steps, 2 runs (81 atoms): 102 to 291 s each on 16 vCPUs (AMD EPYC, Intel Xeon)."]}